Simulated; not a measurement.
{"formula": "CaHfSiO5", "space_group": "C2/c", "property": "dielectric response", "method": {"name": "r²SCAN perturbation theory, at 0 K", "program": "dft"}, "notes": ["The indices and the reflectance, at normal incidence, hold well below the gap and above the vibrations, and the polarisability is by Clausius and Mossotti's relation. A single permittivity is a mean over directions, and the single index and the reflectance follow from the mean electronic permittivity. The principal indices are listed lowest first, and the birefringence is their spread.", "Tensors have x along a and y in the plane of a and b, and a Born tensor is that of the atom at its site's listed position, with a row for each direction of the field. An element's sites are numbered in the structure's order.", "The listed frequencies are harmonic, at Γ and transverse, with each degenerate set given once, and a negative one is imaginary. Stability away from Γ wasn't calculated.", "The values leave out spin–orbit coupling.", "The remaining notes are on the crystal's structure and ground state.", "The gap in r²SCAN is typically 20 to 30% too narrow, by our tests."], "structure": {"cell": {"a": 6.738, "b": 8.904, "c": 7.367, "beta": 113.47}, "sites": [["Ca", "4e", 0, 0.3342, 0.25], ["Hf", "4a", 0, 0, 0], ["Si", "4e", 0, 0.6795, 0.25], ["O", "4e", 0, 0.0867, 0.25], ["O", "8f", 0.1064, 0.2141, 0.6302], ["O", "8f", 0.1753, 0.4345, 0.907]], "relaxed_in": "r²SCAN", "starting_structure": "a calculated one from the Alexandria database"}, "values": {"static_permittivity": null, "electronic_permittivity": 3.34, "ionic_permittivity": null, "refractive_index": 1.83, "principal_refractive_indices": [1.792, 1.834, 1.859], "birefringence": 0.067, "reflectance_below_the_gap": 0.086, "electronic_polarisability_Å3_per_formula_unit": 10.6, "static_permittivity_tensor": null, "electronic_permittivity_tensor": [[3.22, 0, -0.05], [0, 3.36, 0], [-0.05, 0, 3.44]], "born_charges_e": [{"site": "Ca", "mean": 2.46, "tensor": [[2.41, 0, 0.13], [0, 2.83, 0], [0.14, 0, 2.15]]}, {"site": "Hf", "mean": 5.23, "tensor": [[4.91, 0, -0.59], [0.18, 4.73, 0.21], [-0.14, 0.67, 6.06]]}, {"site": "Si", "mean": 3.41, "tensor": [[3.21, 0, 0.48], [0, 3.77, 0], [-0.2, 0, 3.25]]}, {"site": "O1", "mean": -2.65, "tensor": [[-1.75, 0, 1.23], [0, -2.19, 0], [1.17, 0, -4.01]]}, {"site": "O2", "mean": -2.08, "tensor": [[-1.83, 0.28, 0.16], [0.19, -2.54, -0.68], [0.18, -0.67, -1.88]]}, {"site": "O3", "mean": -2.14, "tensor": [[-2.56, -0.54, -0.78], [-0.59, -2.02, -0.33], [-0.67, -0.37, -1.84]]}], "infrared_active_frequencies_cm-1": [-15, 103, 105, 164, 191, 194, 220, 231, 238, 262, 280, 301, 309, 391, 420, 484, 501, 534, 542, 568, 848, 858, 880, 900], "permittivity_that_each_adds": null, "other_optical_frequencies_cm-1": [-51, 138, 169, 174, 208, 284, 288, 312, 316, 353, 373, 440, 514, 542, 565, 575, 770, 872, 883, 920, 981], "highest_polar_longitudinal_frequency_cm-1": 1005}, "ground_state": {"method": "r²SCAN", "program": "dft", "energy_above_hull_meV_per_atom": 7, "magnetic_order": "none"}, "notes_on_the_results": {"notes": ["The static permittivity is too unsure to count as a result. A vibration at Γ is imaginary, at 51i cm⁻¹, so in r²SCAN the crystal would distort, unless zero-point motion or heat holds it. The ions' response holds only at a minimum. Moving the atoms along the vibration at 51i cm⁻¹ would lower the space group to P-1. From the electrons and the real vibrations alone, the static permittivity would be 10.0 along b, and from 12.1 to 14.2 in the plane of a and c, with a mean of 12.1. That leaves out a polar vibration that came out imaginary or at zero, so a real crystal's value may be far higher for a field along that vibration's dipole.", "The lowest optical vibration's kinetic energy is 77% Ca and 20% O, and the highest one's 69% O and 30% Si.", "The structure's symmetry forbids piezoelectricity."], "on_the_method": {"known_error": "In our tests against measurements, in r²SCAN, electronic permittivities under 5, in transition metals' compounds, were typically 10% off (4 crystals)."}}, "run_times": {"this_property": ["r²SCAN DFPT Γ-point phonons, permittivity and Born charges with their ground state (16 atoms, 48 k-points, further k-points of its own for the field's response): 32 s on 16 vCPUs (AMD EPYC)."]}}